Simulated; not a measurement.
{"step": "RuI3* → RuI2* + I*", "face": "Ru(0001)", "about": "Part of a network of reactions for the thermal atomic layer deposition of Ru on itself. The slab was cut from the crystal at rev-vdW-DF2's lattice (a = 2.711, c = 4.276 Å), and is 6.4 Å thick, with its lowest 50% of atoms held. In rev-vdW-DF2's tests of this slab with Cl, CO and an adatom, a finer k-mesh than the energies' moved an energy of adsorption by up to 0.01 eV (0.5%), a wider cell (where the site was the same) by 0.01 eV (0.6%), and more held layers by 0.07 eV (3.3%), where the percentages are of those energies' mean size.", "method": "Plane-wave PAW DFT in our DFT code. rev-vdW-DF2 made the structures and vibrations, from starts that learned potentials proposed, and r²SCAN+rVV10, optB88-vdW and RPBE are single points on those structures. optB88-vdW is close kin to rev-vdW-DF2, so their agreement shows little, and RPBE has no dispersion, so it binds large fragments too weakly. A star marks what is adsorbed. Each fragment is alone in its cell on a clean face, where a film that grows is crowded and rough. Energies are electronic, with no zero-point energy unless they say so. The slab is Ru64, with its lowest 32 atoms held, in a cell of 1.02 nm² by 22.5 Å, with a dipole correction. Its k-mesh is 2×2 shifted for structures and 3×3 shifted for energies, which are extrapolated from a Gaussian smearing of 0.2 eV. Each energy had a search for lower electronic states. rev-vdW-DF2's also tested for a magnet, and the other methods have spin only where it found one. Wavenumbers are with the slab held still, so by the reduced mass the stretch of a bond to one of its atoms is too low, by up to about half where that atom is much the lighter. Reactants and products are each at their lowest found, and apart, from runs that aren't among those timed here. Atoms count as bonded within 1.22 times the sum of their covalent radii plus 0.1 Å, and hollows of different stacking aren't told apart.", "search": "The learned potential PET-MAD began 18 scans and 40 guesses with the bonds half made, and refined the lowest, which it also tried at 24 other places. Another learned potential climbed from 32 copies of the lowest tops. DFT tried 4 of the lowest paths, and a lower one may exist. Moves between sites and conformers are taken to be faster than the step. One calculator jumped between all these structures, which is the likely cause of any warning on its trajectory's energy.", "known_errors": ["Against 15 barriers of small molecules on Ru, Rh, Ir and NiAl, derived from measurements (three are those of functionals that match molecular beams, one of them RPBE), the mean absolute error was 0.41 eV (46% of the mean size) in rev-vdW-DF2, 0.50 (55%) in r²SCAN+rVV10, 0.35 (39%) in optB88-vdW and 0.16 (18%) in RPBE. On average rev-vdW-DF2 put the 7 from the gas 0.56 eV (77%) too low, the 5 splittings on the surface 0.29 eV (31%) too low and the 3 recombinations 0.28 eV (22%) too high. In rev-vdW-DF2, 29 differences between them of over 0.2 eV (0.87 on average) were 58% off, and 86% had the right sign. So rev-vdW-DF2 missed our pass mark (0.2 eV and 25%, with differences under 50% off and 85% right in sign). RPBE met it. Trends between faces are barely tested. No measured case had a halogen, a precursor or a large ligand, or was on Mo or a silicide.", "In all 26 whole reactions that were checked against tabulated enthalpies (of metal halides, carbonyls and RuO₄), all four methods put the way from the gaseous precursor to the film too far uphill, by a mean 1.6 to 1.9 eV a molecule (47% to 57% of the mean size). Their spread doesn't show this error, and how it's shared among the steps is unknown.", "A random 162 steps were searched again on PET-MAD alone, about three times as hard and from another seed. In rev-vdW-DF2 its top was over 0.1 eV lower (about 14% of a typical barrier) in 24, and that much higher in 11. Only 10 of the lower ones were converged saddles that lead to the products, and those were at most 0.5 eV lower.", "As a test of the program alone, VASP made r²SCAN+rVV10 single points on the same structures for 1099 steps of smaller fragments without spin. Its barriers differed from our DFT code's by a mean 0.004 eV (0.6% of their mean size), and by at most 0.03."], "outcome": "The top is a saddle that was converged on DFT's forces, with a negative curvature along its mode. DFT relaxations from its two sides gave the structures before and after it. Those could stop at 0.05 eV/Å, so either may be a shelf and no true minimum.", "top_above_the_reactants_eV": {"rev-vdW-DF2": 0.13, "r²SCAN+rVV10": 0.14, "optB88-vdW": 0.09, "RPBE": 0.09, "range": "0.05 eV, 44% of their mean size (0.05 eV without RPBE)"}, "reaction_energy_eV": {"rev-vdW-DF2": -0.26, "r²SCAN+rVV10": -0.28, "optB88-vdW": -0.28, "RPBE": -0.33, "range": "0.07 eV, 24% of their mean size (0.02 eV without RPBE)", "signs": "agree"}, "rates": {"about": "By transition-state theory, at kT/h over the highest in free energy of the top and the two sides, with no tunnelling, diffusion or count of equivalent paths. Where two fragments meet, a constant is per site, and is to be multiplied by both coverages. The adsorbate's atoms vibrate harmonically on a rigid slab, with imaginary modes and those under 50 cm⁻¹ raised to that, which understates the entropy of what is loosely bound.", "°C": [200, 300, 400], "forward": {"rev-vdW-DF2_zero_point_change_to_the_top_eV": 0.0, "rev-vdW-DF2_prefactor_over_the_top_at_300_°C_per_s": "1.7e+12", "log10_rate_constant_per_s": {"rev-vdW-DF2": [10.9, 11.1, 11.3], "r²SCAN+rVV10": [10.8, 11.1, 11.3], "optB88-vdW": [11.3, 11.5, 11.6], "RPBE": [11.4, 11.5, 11.6], "range": [0.6, 0.4, 0.3], "range_without_RPBE": [0.5, 0.4, 0.3]}}, "backward": {"rev-vdW-DF2_zero_point_change_to_the_top_eV": 0.0, "rev-vdW-DF2_prefactor_over_the_top_at_300_°C_per_s": "1.8e+12", "log10_rate_constant_per_s": {"rev-vdW-DF2": [8.1, 8.8, 9.4], "r²SCAN+rVV10": [7.9, 8.7, 9.2], "optB88-vdW": [8.3, 9.0, 9.5], "RPBE": [7.8, 8.6, 9.1], "range": [0.5, 0.4, 0.4], "range_without_RPBE": [0.4, 0.3, 0.3]}}}, "in_rev-vdW-DF2": {"apart": {"RuI3*": "Ru to 4 Ru; I to 3 Ru; I to 2 Ru (×2)", "RuI2*": "Ru to 4 Ru; I to 2 Ru (×2)", "I*": "I to 3 Ru"}, "along_the_path": {"before": {"eV_against_the_top_on_the_structures_mesh": -0.11, "parting_Ru1–I2_Å": 3.13, "bonded": "Ru to 4 Ru; I to 3 Ru; I to 2 Ru (×2)"}, "top": {"eV_against_the_top_on_the_structures_mesh": 0.0, "parting_Ru1–I2_Å": 3.78, "bonded": "Ru to 4 Ru; I to 3 Ru (×2); I to 2 Ru"}, "after": {"eV_against_the_top_on_the_structures_mesh": -0.2, "parting_Ru1–I2_Å": 4.62, "bonded": "Ru to 4 Ru; I to 3 Ru (×2); I to 2 Ru"}}, "at_the_top": {"bonds_to_the_slab_Å": {"Ru1–Ru(s)": [2.3, 2.45, 2.9, 3.04], "I2–Ru(s)": [2.7, 2.71, 3.21], "I3–Ru(s)": [2.71, 2.8], "I4–Ru(s)": [2.69, 2.77, 3.25]}, "own_bonds_Å": {"Ru1–I3": 2.76, "Ru1–I4": 2.72}, "bader_charge_e": -0.44, "bader_charges_e": {"Ru1": 0.05, "I2": -0.18, "I3": -0.16, "I4": -0.14}, "work_function_eV": {"clean": 5.3, "with_it": 4.44}, "d_band_centre_of_the_bonded_atoms_when_clean_eV": -1.46, "largest_move_of_a_slab_atom_Å": 0.16, "wavenumbers_cm-1": "43i 44 58 64 70 71 104 108 122 126 150 187", "structure_Å": "Ru1 0.00 0.00 1.86; I2 0.69 3.68 2.34; I3 -2.68 0.29 2.44; I4 1.53 -2.19 2.40; Ru(s) -2.01 1.40 0.06; Ru(s) -0.77 -1.08 -0.02; Ru(s) 0.72 1.46 0.03; Ru(s) 2.09 -0.94 0.08; Ru(s) -0.67 3.77 0.01; Ru(s) 2.06 3.71 0.01; Ru(s) -3.38 -0.98 0.04; Ru(s) 0.69 -3.34 0.03; Ru(s) 3.41 -3.31 0.00"}}, "run_times": ["a search for a fragment's poses with the learned potential PET-MAD (68 atoms): 533 s on 16 vCPUs (AMD EPYC).", "a search for a step's saddles with the learned potential PET-MAD (68 atoms): 588 s on 16 vCPUs (AMD EPYC).", "rev-vdW-DF2 search for a saddle and its ends in our DFT code, with the learned potential PET-MAD choosing the steps, 2 runs (68 atoms): 440 to 2,174 s each on 16 vCPUs (AMD EPYC).", "rev-vdW-DF2 relaxation of a slab in our DFT code (64 atoms): 29 s on 16 vCPUs (AMD EPYC).", "rev-vdW-DF2 single point on a slab in our DFT code, with a search for lower electronic states, 3 runs (64 to 68 atoms): 16 to 310 s each on 16 vCPUs (AMD EPYC).", "r²SCAN+rVV10 single point on a slab in our DFT code, with a search for lower electronic states, 2 runs (64 to 68 atoms): 130 to 191 s each on 16 vCPUs (AMD EPYC).", "optB88-vdW single point on a slab in our DFT code, with a search for lower electronic states, 2 runs (64 to 68 atoms): 32 to 51 s each on 16 vCPUs (AMD EPYC).", "RPBE single point on a slab in our DFT code, with a search for lower electronic states, 2 runs (64 to 68 atoms): 24 to 46 s each on 16 vCPUs (AMD EPYC).", "searches for saddles and their ends with a learned potential, and not DFT (68 atoms): 16 s on one shared H100.", "rev-vdW-DF2 force constants of an adsorbate by finite differences in our DFT code (68 atoms): 361 s on 16 vCPUs (AMD EPYC)."]}